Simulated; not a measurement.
{"formula": "Sr3BiAs", "space_group": "Pmmn", "property": "relaxed structure and formation energy", "method": {"name": "r²SCAN+rVV10", "program": "dft", "known_error": "On compounds with a large volume per atom in our tests, it missed measured formation enthalpies by 0.06 eV per atom and volumes by 1.7% on average. Its competing phases and elements may have used any of our builds. Put on one zero, their energies agreed within 0.13 meV per atom in nine of ten, but about one magnetic run in fifty ended in another state."}, "notes": ["A learned potential took the relaxation's first steps, and DFT finished it. No distortion of lower symmetry was looked for, except any that an order of spins or orbitals brings, so the crystal may be unstable against one.", "The values with spin–orbit coupling rest on a further run, with no atom moved. All the others leave it out.", "The hull is built from a list of measured and predicted phases of these elements, in the same method. Most of those were relaxed by a learned potential and then loosely by DFT, which in a few left the potential's cell as it was.", "Without spin–orbit coupling, which lowers free atoms of Tl, Pb, Bi and Po, the cohesive energy is too high.", "A label such as Sr1 counts that element's sites, in the structure's order.", "The formation energy is relative to fcc Sr (ferromagnetic in r²SCAN+rVV10, unlike the real metal; the moments lower that metal by about 8 meV per Sr atom), rhombohedral Bi and grey As.", "Without spin–orbit coupling, the gap in r²SCAN+rVV10 of a compound of Pb, Bi or Po can be far wider than the real one, as it is in PbTe and Bi₂Te₃.", "With spin–orbit coupling a gap in r²SCAN+rVV10 is usually too narrow, so it needn't be nearer the real one than the gap without."], "structure": {"origin_choice": 2, "cell": {"a": 4.816, "b": 7.645, "c": 9.748}, "sites": [["Sr", "2a", 0.25, 0.25, 0.0714], ["Sr", "4e", 0.25, 0.012, 0.6596], ["Bi", "2b", 0.25, 0.75, 0.1524], ["As", "2a", 0.25, 0.25, 0.3938]], "relaxed_in": "r²SCAN+rVV10", "before_relaxation": {"source": "a guess, made by putting other elements into another crystal's structure, and relaxing or resizing it with learned potentials", "space_group": "Pmmn", "origin_choice": 2, "cell": {"a": 4.85, "b": 7.699, "c": 9.794}, "sites": [["Sr", "2a", 0.25, 0.25, 0.0693], ["Sr", "4e", 0.25, 0.0121, 0.66], ["Bi", "2b", 0.25, 0.75, 0.1522], ["As", "2a", 0.25, 0.25, 0.3946]]}}, "values": {"formation_energy_eV_per_atom": -1.238, "energy_above_hull_meV_per_atom": 0, "cohesive_energy_eV_per_atom": 3.53, "band_gap_eV": 1.07, "gap_is_direct": false, "least_direct_gap_eV": 1.14, "density_g_per_cm3": 5.06, "volume_Å3_per_atom": 35.89, "magnetic_order": "none", "formation_energy_with_spin_orbit_eV_per_atom": -1.229, "band_gap_with_spin_orbit_eV": 0.78, "least_direct_gap_with_spin_orbit_eV": 0.86, "dimensions_of_bonding": 3, "is_polar": false, "nearest_neighbours_Å": {"Sr–As": 3.14, "Sr–Bi": 3.25}, "neighbours": {"Sr1": "1 As at 3.14 Å and 4 Bi (2 at 3.25 and 2 at 3.90 Å)", "Sr2": "3 As (1 at 3.17 and 2 at 3.18 Å) and 2 Bi at 3.53 Å [SrAs₃, with angles of 99 and 103°]", "Bi": "8 Sr (2 at 3.25, 4 at 3.53 and 2 at 3.90 Å)", "As": "7 Sr (1 at 3.14, 2 at 3.17 and 4 at 3.18 Å)"}, "shortest_distances_of_other_pairs_Å": {"Sr–Sr": 3.64}, "lowest_mixture_of_other_formulas": [{"formula": "Sr3As2", "space_group": "Pnma", "share_of_atoms": 0.5, "formation_energy_eV_per_atom": -1.357, "structure_is_by_analogy": true}, {"formula": "Sr3Bi2", "space_group": "R-3", "share_of_atoms": 0.5, "formation_energy_eV_per_atom": -1.116, "structure_is_by_analogy": true}], "energy_above_that_mixture_meV_per_atom": -2}, "notes_on_the_results": {"notes": ["Through its 1 As, Sr1 shares corners with 6 Sr (Sr–As–Sr 81 to 145°). Through its 3 As, Sr2 shares edges with 3 Sr, and corners with 12 Sr (Sr–As–Sr 70 to 161°). That count leaves out Bi.", "Learned potentials relaxed some other structures of this formula and put them higher, and DFT didn't calculate them, so one may still be lower. The nearest are in space groups P2_1/c and Pm-3m, and are estimated to lie about 40 and 170 meV per atom higher.", "The relaxed crystal is itself among the listed phases, one built by analogy with a form of Ca₃BiAs.", "No moments survive from a start with parallel spins.", "The band gap is indirect, from the zone-boundary point k = (0, 0, 0.5) to Γ. The least direct gap lies at Γ. Here k is in the reciprocal axes of the conventional cell."]}, "run_times": {"relaxation_and_ground_state": ["The learned potential PET-MAD, first guess at the structure, which DFT may not use (10 atoms): 14 s on 4 vCPUs (AMD EPYC).", "r²SCAN+rVV10 single point, 2 runs (10 atoms): 10 s (16 k-points) and 16 s (45 k-points, spin-polarised) on 4 vCPUs (AMD EPYC).", "r²SCAN+rVV10 relaxation, 2 runs (10 atoms): 9 s (108 k-points, 2 steps) and 14 s (45 k-points, 6 steps) on 16 vCPUs (AMD EPYC).", "r²SCAN+rVV10 single point with band energies (10 atoms, 45 k-points, bands at 55 k-points): 7 s on 16 vCPUs (AMD EPYC).", "r²SCAN+rVV10 single point with band energies (10 atoms, 45 k-points, bands at 15 k-points): 9 s on 4 vCPUs (AMD EPYC).", "r²SCAN+rVV10+SOC single point with band energies, 2 runs (10 atoms, 16 k-points): 12 s (bands at 13 k-points) and 24 s (with a search for the band edges over many further k-points) on 16 vCPUs (AMD EPYC).", "Together these used 21 vCPU-minutes."]}}